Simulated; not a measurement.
{"formula": "Lu2GaSbO7", "space_group": "Imma", "property": "relaxed structure and formation energy", "method": {"name": "r²SCAN", "program": "dft", "known_error": "On oxides and halides in our tests, it missed measured formation enthalpies by 0.07 eV per atom and volumes by 1% on average. Its competing phases and elements may have used any of our builds. Put on one zero, their energies agreed within 0.13 meV per atom in nine of ten, but about one magnetic run in fifty ended in another state."}, "notes": ["A learned potential took the relaxation's first steps, and DFT finished it. No distortion of lower symmetry was looked for, except any that an order of spins or orbitals brings, so the crystal may be unstable against one.", "The values with spin–orbit coupling rest on a further run, with no atom moved. All the others leave it out.", "The hull is built from a list of measured and predicted phases of these elements, in the same method. Most of those were relaxed by a learned potential and then loosely by DFT, which in a few left the potential's cell as it was.", "A label such as Lu1 counts that element's sites, in the structure's order.", "Our list of phases has no other structure of this formula, so none was compared.", "The gap in r²SCAN is typically 20 to 30% too narrow, by our tests."], "structure": {"cell": {"a": 7.075, "b": 7.208, "c": 10.073}, "sites": [["Lu", "4a", 0, 0, 0], ["Lu", "4c", 0.25, 0.25, 0.25], ["Ga", "4d", 0.25, 0.25, 0.75], ["Sb", "4b", 0, 0, 0.5], ["O", "4e", 0, 0.25, 0.1264], ["O", "4e", 0, 0.25, 0.4171], ["O", "4e", 0, 0.25, 0.8352], ["O", "16j", 0.2071, 0.0371, 0.6261]], "relaxed_in": "r²SCAN", "before_relaxation": {"source": "a guess, made by putting other elements into another crystal's structure, and relaxing or resizing it with learned potentials", "space_group": "Imma", "cell": {"a": 7.073, "b": 7.205, "c": 10.078}, "sites": [["Lu", "4a", 0, 0, 0], ["Lu", "4c", 0.25, 0.25, 0.25], ["Ga", "4d", 0.25, 0.25, 0.75], ["Sb", "4b", 0, 0, 0.5], ["O", "4e", 0, 0.25, 0.1264], ["O", "4e", 0, 0.25, 0.4156], ["O", "4e", 0, 0.25, 0.834], ["O", "16j", 0.2077, 0.0374, 0.6259]]}}, "values": {"formation_energy_eV_per_atom": -2.777, "energy_above_hull_meV_per_atom": 12, "cohesive_energy_eV_per_atom": 5.86, "band_gap_eV": 3.28, "gap_is_direct": false, "least_direct_gap_eV": 3.31, "density_g_per_cm3": 8.45, "volume_Å3_per_atom": 11.68, "magnetic_order": "none", "formation_energy_with_spin_orbit_eV_per_atom": -2.77, "band_gap_with_spin_orbit_eV": 3.27, "least_direct_gap_with_spin_orbit_eV": 3.31, "dimensions_of_bonding": 3, "is_polar": false, "nearest_neighbours_Å": {"Sb–O": 1.96, "Ga–O": 1.97, "Lu–O": 2.16}, "neighbours": {"Lu1": "8 O (2 at 2.21 and 6 at 2.45 Å) [distorted LuO₈ cube]", "Lu2": "8 O (2 at 2.16 and 6 at 2.44 Å, the nearest two 180° apart)", "Ga": "6 O (2 at 1.97 and 4 at 2.00 Å) [GaO₆ octahedron, angles 80 to 100°]", "Sb": "6 O (4 at 1.96 and 2 at 1.99 Å) [SbO₆ octahedron, angles 81 to 99°]", "O1": "4 Lu (2 at 2.16 and 2 at 2.21 Å)", "O2": "2 Sb at 1.99 Å (130° apart) and 2 Lu at 2.44 Å", "O3": "2 Ga at 1.97 Å (128° apart) and 2 Lu at 2.45 Å", "O4": "1 Sb at 1.96 Å, 1 Ga at 2.00 Å (Sb–O–Ga 129°) and 2 Lu at 2.44 and 2.45 Å"}, "shortest_distances_of_other_pairs_Å": {"Lu–Lu": 3.54, "Lu–Sb": 3.54, "Ga–Ga": 3.54, "Lu–Ga": 3.57, "Ga–Sb": 3.57, "Sb–Sb": 3.6}, "lowest_mixture_of_other_formulas": [{"formula": "LuSbO4", "space_group": "P2_1/c", "share_of_atoms": 0.436, "formation_energy_eV_per_atom": -2.601, "structure_is_from": "the Materials Project"}, {"formula": "Lu3Ga5O12", "space_group": "Ia-3d", "share_of_atoms": 0.364, "formation_energy_eV_per_atom": -2.79, "structure_is_from": "the Materials Project"}, {"formula": "Lu3SbO7", "space_group": "C222_1", "share_of_atoms": 0.2, "formation_energy_eV_per_atom": -3.2, "structure_is_from": "the Materials Project"}], "energy_above_that_mixture_meV_per_atom": 12}, "notes_on_the_results": {"notes": ["Through its 8 O, Lu1 shares edges with 6 Lu, 4 Ga and 2 Sb. Through its 8 O, Lu2 shares edges with 6 Lu, 2 Ga and 4 Sb. Through its 6 O, Ga shares edges with 6 Lu, and corners with 2 Ga (Ga–O–Ga 128°) and 4 Sb. Through its 6 O, Sb shares edges with 6 Lu, and corners with 4 Ga and 2 Sb (Sb–O–Sb 130°).", "The formation energy is relative to hcp Lu (ferromagnetic in r²SCAN, unlike the real metal; the moments lower that metal by about 25 meV per Lu atom), α-Ga, rhombohedral Sb and O₂ molecules.", "The relaxed crystal is itself among the listed phases, one built by analogy with a form of Gd₂GaSbO₇.", "No moments survive from a start with parallel spins.", "The band gap is indirect, from a point near k = (0.58, 0, 0) to Γ. The least direct gap lies at Γ. Here k is in the reciprocal axes of the conventional cell."]}, "run_times": {"relaxation_and_ground_state": ["The learned potential PET-MAD, first guess at the structure, which DFT may not use (22 atoms): 12 s on 4 vCPUs (AMD EPYC).", "r²SCAN single point, 3 runs (22 atoms): from 11 s (3×3×3 k-mesh) to 42 s (144 k-points) on 4 vCPUs (Intel Xeon), summing to 95 s.", "r²SCAN relaxation (22 atoms, 48 k-points, 5 steps): 5 s on 16 vCPUs (AMD EPYC).", "r²SCAN single point with band energies, 2 runs (22 atoms, 48 k-points): 12 s (bands at 55 k-points) and 15 s (bands at 33 k-points) on 16 vCPUs (Intel Xeon).", "r²SCAN+SOC single point with band energies (22 atoms, 3×3×3 k-mesh, bands at 10 k-points): 21 s on 16 vCPUs (Intel Xeon).", "Together these used 21 vCPU-minutes."]}}